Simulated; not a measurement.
{"formula": "BaCaMg2Au4", "space_group": "R-3m", "property": "relaxed structure and formation energy", "method": {"name": "r²SCAN", "program": "dft", "known_error": "On alloys and other crystals with few anions or none in our tests, it missed measured formation enthalpies by 0.05 eV per atom and volumes by 1.5% on average. Its competing phases and elements may have used any of our builds. Put on one zero, their energies agreed within 0.13 meV per atom in nine of ten, but about one magnetic run in fifty ended in another state."}, "notes": ["A learned potential took the relaxation's first steps, and DFT finished it. No distortion of lower symmetry was looked for, except any that an order of spins or orbitals brings, so the crystal may be unstable against one.", "The values with spin–orbit coupling rest on a further run, with no atom moved. All the others leave it out.", "The hull is built from a list of measured and predicted phases of these elements, in the same method. Most of those were relaxed by a learned potential and then loosely by DFT, which in a few left the potential's cell as it was.", "In our tests the cohesive energies of 22 transition metals missed by 0.4 eV per atom on average, and a compound carries its elements' errors in proportion.", "The states at the Fermi level are averaged over about 0.1 eV.", "A label such as Au1 counts that element's sites, in the structure's order.", "The formation energy is relative to bcc Ba, fcc Ca, hcp Mg and fcc Au.", "Our list of phases has no other structure of this formula, so none was compared."], "structure": {"cell": {"a": 4.684, "c": 31.086}, "sites": [["Ba", "3a", 0, 0, 0], ["Ca", "3b", 0, 0, 0.5], ["Mg", "6c", 0, 0, 0.2412], ["Au", "6c", 0, 0, 0.1105], ["Au", "6c", 0, 0, 0.4036]], "relaxed_in": "r²SCAN", "before_relaxation": {"source": "a calculated one from the Alexandria database", "space_group": "R-3m", "cell": {"a": 4.729, "c": 31.121}, "sites": [["Ba", "3a", 0, 0, 0], ["Ca", "3b", 0, 0, 0.5], ["Mg", "6c", 0, 0, 0.2404], ["Au", "6c", 0, 0, 0.1124], ["Au", "6c", 0, 0, 0.4029]]}}, "values": {"formation_energy_eV_per_atom": -0.699, "energy_above_hull_meV_per_atom": 31, "cohesive_energy_eV_per_atom": 3.35, "band_gap_eV": 0.0, "states_at_fermi_level_per_eV_per_atom": 0.45, "unenhanced_sommerfeld_coefficient_mJ_per_K2_per_mol_of_atoms": 1.06, "density_g_per_cm3": 8.55, "volume_Å3_per_atom": 24.61, "magnetic_order": "none", "formation_energy_with_spin_orbit_eV_per_atom": -0.703, "band_gap_with_spin_orbit_eV": 0.0, "states_at_fermi_level_with_spin_orbit_per_eV_per_atom": 0.47, "dimensions_of_bonding": 3, "is_polar": false, "nearest_neighbours_Å": {"Mg–Au": 2.76, "Ca–Au": 3.0, "Ba–Au": 3.44}, "neighbours": {"Ba": "8 Au (2 at 3.44 and 6 at 3.48 Å) and 6 Mg at 3.94 Å", "Ca": "8 Au (2 at 3.00 and 6 at 3.22 Å) and 6 Mg at 3.56 Å", "Mg": "6 Au (3 at 2.76 and 3 at 2.79 Å), 3 Ca at 3.56 Å and 3 Ba at 3.94 Å", "Au1": "3 Mg at 2.76 Å, 3 Au at 2.98 Å, 3 Ca at 3.22 Å and 1 Ba at 3.44 Å", "Au2": "3 Mg at 2.79 Å, 3 Au at 2.98 Å, 1 Ca at 3.00 Å and 3 Ba at 3.48 Å"}, "lowest_mixture_of_other_formulas": [{"formula": "BaMgAu2", "space_group": "Pnma", "share_of_atoms": 0.5, "formation_energy_eV_per_atom": -0.728, "structure_is_by_analogy": true}, {"formula": "MgAu", "space_group": "Pm-3m", "share_of_atoms": 0.25, "formation_energy_eV_per_atom": -0.61, "structure_is_from": "the Materials Project"}, {"formula": "CaAu", "space_group": "P2_1/m", "share_of_atoms": 0.25, "formation_energy_eV_per_atom": -0.853, "structure_is_by_analogy": true}], "energy_above_that_mixture_meV_per_atom": 31}, "notes_on_the_results": {"notes": ["No lower state came from starting with parallel spins."]}, "run_times": {"relaxation_and_ground_state": ["The learned potential PET-MAD, first guess at the structure, which DFT may not use (8 atoms): 8 s on 4 vCPUs (Intel Xeon).", "r²SCAN single point, 5 runs (8 atoms): from 9 s (200 k-points, light settings) to 25 s (200 k-points, spin-polarised, light settings) on 4 vCPUs, summing to 82 s.", "r²SCAN relaxation (8 atoms, 242 k-points, 5 steps): 9 s on 16 vCPUs (AMD EPYC).", "r²SCAN single point with band energies (8 atoms, 338 k-points, bands at 150 k-points): 15 s on 16 vCPUs (AMD EPYC).", "r²SCAN single point with density of states (8 atoms, 100 k-points, 800-point k-mesh for the density of states): 15 s on 4 vCPUs (AMD EPYC).", "r²SCAN+SOC single point with density of states (8 atoms, 100 k-points, 800-point k-mesh for the density of states): 17 s on 16 vCPUs (AMD EPYC).", "Together these used 18 vCPU-minutes."]}}